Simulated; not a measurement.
{"formula": "CrNi2Rh", "space_group": "P4/mmm", "property": "magnetocrystalline anisotropy and orbital moments", "method": {"name": "r²SCAN with spin–orbit coupling, in the projected form, by second variation, summed by tetrahedra", "program": "dft", "known_error": "On 20 ferromagnetic metals in our tests, given their measured structures and orders, it had the measured easy direction for 16 and the anisotropy constant within a factor of two for 10, but another order can reverse its sign. r²SCAN has no unique form for spins that can tilt. On 60 random magnets with small cells, in the DFT code but with smearing, older PAW data and coarser k-meshes, the spin–orbit part in its multicollinear form, which we trust less, differed from the projected form's by a median of 21%, and had the other sign for 6. In the projected form, second variation came within 10% of self-consistent runs for 56 of the 58 of those that had both."}, "notes": ["In the calculated order, spins are parallel out to 2.55 Å, and opposed in all of the Cr–Ni pairs at 2.57 Å and in none of the Cr–Cr pairs at 3.61 Å. The real crystal's pattern can be another.", "The anisotropy field is 2K/M, the magnetic hardness is √(K/μ₀M²), and the bound on the energy product is for a coercivity as large as that field.", "The anisotropy is for 0 K, and includes the dipolar energy. We haven't tested the orbital moments against measurements.", "The remaining notes are on the crystal's structure and ground state.", "r²SCAN can give a metal moments that are too large, or that the real one lacks, and can choose the wrong order."], "structure": {"cell": {"a": 3.61, "c": 3.669}, "sites": [["Cr", "1a", 0, 0, 0], ["Ni", "2e", 0, 0.5, 0.5], ["Rh", "1c", 0.5, 0.5, 0]], "relaxed_in": "r²SCAN", "starting_structure": "a calculated one from the Alexandria database"}, "values": {"anisotropy_constant_MJ_per_m3": 1.12, "anisotropy_energy_meV_per_magnetic_atom": 0.11, "easy_axis": "c", "direction_is_clear_of_the_k_point_error": true, "anisotropy_field_T": 8.5, "magnetic_hardness_parameter": 3.57, "bound_on_the_energy_product_kJ_per_m3": 22, "spin_magnetisation_T": 0.33, "orbital_moments_μB": {"spins along c": {"Cr": 0.005, "Ni": 0.048, "Rh": 0.049}, "spins along a": {"Cr": -0.002, "Ni": 0.044, "Rh": 0.049}}}, "ground_state": {"method": "r²SCAN", "program": "dft", "energy_above_hull_meV_per_atom": null, "magnetic_order": "ferrimagnetic"}, "notes_on_the_results": {"notes": ["Spin–orbit coupling is added to the collinear state by second variation. In r²SCAN the spin moments within atomic spheres are Cr 2.64, Ni −0.55, Rh −0.42 μB. The magnetic atoms are taken to be those of Cr and Ni.", "The easy axis is c. Spins at right angles to it, along a, cost 0.111 meV per magnetic atom more, so K = 1.12 MJ/m³, to within about 0.04 from the k-points and how they are summed.", "In meV per magnetic atom, the energy along a less that along c is made of +0.105 from spin–orbit coupling in second variation with smearing, +0.008 from removing the smearing and −0.002 from the dipolar fields between the atoms (without a sample's shape). Half the change in each element's spin–orbit energy is Cr −0.035, Ni +0.040, Rh +0.097. That splits what two elements cause together equally between them, and would add up to the first part if second order were exact.", "Orbital moments are means over a site's atoms, projected on orthogonalised (Löwdin) atomic orbitals, in second variation, and positive where parallel to the atom's spin.", "The dipolar part is summed over the spin density of the run without spin–orbit coupling. It leaves out each atom's field on itself, taking an atom to be all the points that lie nearest to it.", "In its projected form, r²SCAN sees the spin density only along the direction that is being tested, so a tilt of the spins away from that direction has no exchange field.", "The finest k-mesh has 23,328 points. The directions' energies are summed on it by tetrahedra, which have no smearing but converge more slowly with the k-mesh. The density, the spin and orbital moments and the elements' shares have a Gaussian smearing of 0.1 eV. The PAW data and the cutoff, of 528 eV, are the defaults of the DFT code.", "The remaining notes are on the crystal's structure and ground state.", "The energy above the hull isn't given."]}, "run_times": {"this_property": ["r²SCAN single point (4 atoms, 864 k-points, spin-polarised): 34 s on 4 vCPUs (Intel Xeon).", "NumPy and SciPy, dipolar sum over the spin density: 3 s on 4 vCPUs (Intel Xeon).", "r²SCAN single point with force-theorem magnetic anisotropy, continued from the converged state, 2 runs (4 atoms, 864 k-points, spin-polarised): 4.4 min (6,912-point k-mesh for the non-self-consistent bands) and 8.2 min (23,328-point k-mesh for the non-self-consistent bands) on 4 vCPUs (Intel Xeon).", "Together these used 53 vCPU-minutes."]}}